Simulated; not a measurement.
{"formula": "Cu2AlBS4", "space_group": "I-4", "property": "point defect", "of": {"defect": "Al on Cu's site", "site": ["Cu", "2a", 0, 0, 0]}, "method": {"name": "r²SCAN supercell at one k-point, searched from several starting structures in PBEsol, corrected for its size, and set against HSE06's band edges", "program": "VASP 6.6.1, with our DFT code for the band edges and the permittivity, and pydefect 0.10.1 for the correction", "known_error": "This sort of defect wasn't checked systematically, but donors' levels deeper than 0.1 eV were 0.4 eV from measured ones on average, and anion vacancies' 0.6 eV; formation energies were 0.5 eV off for Schottky and Frenkel pairs, nearly all in halides, and a like calculation of neutral oxygen vacancies was 0.8 eV off."}, "notes": ["This Al has its usual valence at a charge of +2, so at −2 the last electrons may be trapped on the host's atoms beside it. Only the nearest neighbours are listed, so longer bonds may be left out. HSE06 often makes so wide a gap too narrow, by a few tenths of an eV or, in the widest, by over 2 eV, so levels may lie further from one edge or both than is given, and one just inside the true gap may be missed. The edges' error also passes into the formation energies of charged states, and of those with a shallow or localised carrier.", "The remaining notes are on the crystal's structure and ground state.", "r²SCAN puts Cu's and Ag's filled d levels too high, so such a compound's gap is typically 0.6 to 1.1 eV too narrow, and can close."], "caution": "Some of these results are doubtful; see the notes after them.", "structure": {"cell": {"a": 5.122, "c": 9.85}, "sites": [["Cu", "2a", 0, 0, 0], ["Cu", "2c", 0, 0.5, 0.25], ["Al", "2b", 0, 0, 0.5], ["B", "2d", 0, 0.5, 0.75], ["S", "8g", 0.2192, 0.2794, 0.6362]], "relaxed_in": "r²SCAN", "starting_structure": "a calculated one, made by putting other elements into a structure from the Materials Project or the Crystallography Open Database and relaxing it with the learned potential PET-OMat"}, "values": {"host_band_gap_eV": 3.0, "stable_charges": [2, 0, -2], "further_charges_may_be_stable": true, "transition_levels": [{"charges": "+2/0", "above_valence_band_eV": 1.86, "below_conduction_band_eV": 1.14}, {"charges": "0/-2", "above_valence_band_eV": 2.76, "below_conduction_band_eV": 0.24}], "formation_energy_with_fermi_level_at_valence_band_top_eV": {"+2": 0.25, "+1": 2.35, "0": 3.97, "-1": 6.75, "-2": 9.5, "-3": 13.43}, "formation_energy_with_fermi_level_in_mid_gap_eV": 3.25, "growth_for_these_energies": {"favours_the_defect": "most", "chemical_potentials_from_elements_at_0_K_eV": {"Al": -2.48, "Cu": -0.24}, "in_equilibrium_with": ["the phases into which the crystal would decompose, in its place", "solid CuAlS₂ from the Materials Project", "solid CuBS₂ from the Materials Project", "solid BS from our own calculations"]}, "opposite_growth": {"chemical_potentials_from_elements_at_0_K_eV": {"Al": -2.46, "Cu": 0.0}, "in_equilibrium_with": ["the phases into which the crystal would decompose, in its place", "solid CuAlS₂ from the Materials Project", "solid CuBS₂ from the Materials Project", "solid Cu₃BS₄ from Alexandria"], "adds_to_formation_energy_eV": 0.22}, "capture_of_a_carrier": {"charge_before": 0, "captures": "hole", "zero_phonon_line_eV": 1.63, "relaxation_energy_eV": 0.57, "mean_phonon_energy_meV": 38, "huang_rhys_factor": 15.2, "classical_barrier_to_nonradiative_capture_eV": 0.48, "emission_peak_if_radiative_eV": 1.05, "emission_width_at_300_K_eV": 0.44}}, "ground_state": {"method": "r²SCAN", "program": "our DFT code", "energy_above_hull_meV_per_atom": 12, "magnetic_order": "none"}, "notes_on_the_results": {"notes": ["Charges from +2 to −4 were calculated, in a supercell of 48 atoms whose images lie 9.5 Å apart. There, at one mean-value k-point, away from Γ, VASP relaxed 24 defect structures with PBEsol, and then, with r²SCAN, the best at each charge that the defect held. A relaxation stops, often at its first step in the second functional, once it is predicted to gain under 4 meV more in the first or 8 meV in the second, and that gain is counted. One that runs out of steps may have up to 50 meV left. The size correction (after Kumagai and Oba) uses a static permittivity of 8.5. Of two sites it is on the one that is lowest at a charge of +2, by 0.18 eV in PBEsol. Its other charges were started only there, and on another site its levels may differ.", "Aligned by the mean electrostatic potential, HSE06's valence-band top lies 0.76 eV below r²SCAN's, and its conduction-band bottom 0.08 eV above r²SCAN's, whose gap is 2.16 eV with the supercell's settings. Unless it is said below, a deep level stays put while those edges move, so its depth changes by that edge's shift.", "The level (+2/0) takes more than one electron at once (negative U), and there the charge +1 lies 0.23 eV higher. The level (0/−2) takes more than one electron at once, but there the charge −1 lies 0.02 eV higher, so near that a negative U isn't shown.", "At a charge of +2, it has 4 S at 2.27 Å, where Cu had 4 S at 2.27 Å. At a charge of 0, it has 4 S at 2.30 to 2.58 Å, 1 Cu at 2.38 Å and 1 Al at 2.77 Å, where Cu had 4 S at 2.27 Å, and lies 0.6 Å off the site, and one Cu atom has moved 0.8 Å towards the defect's site. At a charge of −2, it has 4 S at 2.35 to 2.81 Å, 2 Cu at 2.41 to 2.46 Å and 2 Al at 2.65 to 2.84 Å, where Cu had 4 S at 2.27 Å, and lies 0.7 Å off the site, and one Cu atom has moved 1.2 Å towards the defect's site.", "These energies put the crystal 12 meV per atom above its competing phases of other formulas, which is within the functional's error, so it is taken as level with them, which narrows the chemical potentials' range or fixes them.", "At a charge of 0 the defect can capture a hole from the valence-band top, which frees 1.63 eV. The atoms then move, by 5.0 amu^½ Å in mass-weighted distance, and give 0.57 eV to phonons, so the emission peaks at 1.05 eV. Of that relaxation, 0.09 eV is the correction for the cell's size, mostly for the ions' polarisation beyond it. The motion and its forces are only those within the cell. By the forces that set off that motion, the phonons' mean energy is 38 meV, and so the Huang–Rhys factor is 15. That makes the band 0.35 eV wide at half its height in the cold, and 0.44 eV at 300 K. The two states' parabolas cross 0.48 eV up, which is the classical barrier to capture without light. Any error in HSE06's gap passes into these energies. This capture is at the level (+1/0), 1.63 eV above the valence-band top and 1.38 eV below the conduction-band bottom. That isn't among the levels above, since the state at a charge of +1 misses being stable by 0.23 eV where it comes nearest. In that state, with one unpaired electron and 45% of the atoms' spin on one Cu, one Al and one S, it has 4 S at 2.26 to 2.47 Å, where Cu had 4 S at 2.27 Å, and lies 0.4 Å off the site. Stiff modes rule the phonons' mean energy, so the Huang–Rhys factor is a lower bound. In our tests in GaN, this method's emission peaks were 0.15 to 0.9 eV too low.", "That near the conduction-band bottom, and at so high a charge, (0/−2) may not lie in the gap at all, given the error of the correction for the cell's size.", "With the Fermi level at the valence-band top, the formation energy is 17.14 eV at a charge of −4. By these runs that charge is never stable, and in a larger cell the defect may not keep it."]}, "run_times": {"this_property": ["Our DFT code, r²SCAN single point (8 atoms, 75 k-points): 6 s on 4 vCPUs (AMD EPYC).", "Our DFT code, HSE06 single point with band energies (8 atoms, 75 k-points, bands at 4 k-points): 32 s on 16 vCPUs (AMD EPYC).", "Our DFT code, r²SCAN single point with band energies (8 atoms, 128 k-points, bands at 4 k-points): 6 s on 4 vCPUs (AMD EPYC).", "Our DFT code, r²SCAN DFPT Γ-point phonons, permittivity and Born charges with their ground state (8 atoms, 128 k-points, further k-points of its own for the field's response): 17 s on 16 vCPUs (AMD EPYC).", "pydefect, finite-size charge corrections, 28 runs: 2 to 3 s each on 4 vCPUs (AMD EPYC), summing to 63 s.", "Its runs, timed or not, include those on the perfect crystal, and any on an element, but not those behind its hull of competing phases."]}}